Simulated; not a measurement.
{"series": "A free film of a compound in the phase monoclinic (P2₁/c) with (001) faces, 6 layers of cations thick, in a 2×1 cell, at its crystal's own lattice, bare, doped with 1 × (1 Mg for the host's cation and 1 O vacancy) in the cell", "what_changes": "the compound", "about": "These values are gathered from the members' own records, and the series may have further members that aren't given here. A pair of members is compared in the methods that have both. The methods disagree on it if two put it in opposite orders, each by more than any stated margin, and it's otherwise too close to tell if one is within that margin. Signs are counted likewise. A percentage is null where the mean size is within the margin. Agreement between methods doesn't show that they're right.", "quantities": [{"quantity": "the segregation energy from the second to the top layer, in eV for each atom of the first-named dopant", "methods_and_checks": ["Single points, in VASP unless another code is named, on r²SCAN+rVV10 structures that the learned potential PET-MAD searched, at 0 K with static nuclei. One-shot HSE06 is HSE06's energy and levels on r²SCAN+rVV10's orbitals, without self-consistency. Each member is in the lowest form that was found to keep its phase and its dopants' depth, and their sites in those needn't be alike. r²SCAN+rVV10's segregation energies, against 4 estimated from annealed surfaces (Y in ZrO2 and Al2O3, Ca in MgO and Mg in Al2O3): 143% off on average (our mark is 50%), and 3 are too large in size; 4 of 4 have the right sign. This missed our marks. Their trends across dopants, and the solution energies, are unchecked. A search with twice the effort, from another seed, found a lower form, by over 0.05 eV a cell, in 3 of 35 of the dopants' depths that keep their phase. The largest gain was 1.05 eV a cell, or 70% of their mean solution energy."], "members": [{"member": "HfO2", "note": "Its record lists doubts.", "r²SCAN+rVV10": -1.26, "r²SCAN": -1.119, "PBEsol": -1.117, "LDA": -1.393, "one-shot HSE06": -0.955}, {"member": "ZrO2", "note": "Its record lists doubts.", "r²SCAN+rVV10": -0.912, "r²SCAN": -0.829, "PBEsol": -0.767, "LDA": -0.928, "one-shot HSE06": -0.737}, {"member": "Hf0.5Zr0.5O2", "note": "Its record lists doubts.", "r²SCAN+rVV10": -1.04, "r²SCAN": -0.898, "PBEsol": -0.885, "LDA": -1.105, "one-shot HSE06": -0.7}], "agreement": {"margin": 0.03, "all methods": {"on_each_member's_sign": {"agree": 3, "disagree": 0}, "on_each_pair's_order": {"agree": 2, "disagree": 1}}, "r²SCAN against r²SCAN+rVV10": {"on_each_member's_sign": {"agree": 3, "disagree": 0}, "on_each_pair's_order": {"agree": 3, "disagree": 0}, "mean_difference": 0.122, "mean_absolute_difference_as_percent_of_the_mean_size": 11.4, "mean_absolute_difference_in_changes_between_members_as_percent_of_their_mean_size": 17.0}, "PBEsol against r²SCAN+rVV10": {"on_each_member's_sign": {"agree": 3, "disagree": 0}, "on_each_pair's_order": {"agree": 3, "disagree": 0}, "mean_difference": 0.148, "mean_absolute_difference_as_percent_of_the_mean_size": 13.8, "mean_absolute_difference_in_changes_between_members_as_percent_of_their_mean_size": 3.4}, "LDA against r²SCAN+rVV10": {"on_each_member's_sign": {"agree": 3, "disagree": 0}, "on_each_pair's_order": {"agree": 3, "disagree": 0}, "mean_difference": -0.0713, "mean_absolute_difference_as_percent_of_the_mean_size": 6.7, "mean_absolute_difference_in_changes_between_members_as_percent_of_their_mean_size": 33.6}, "one-shot HSE06 against r²SCAN+rVV10": {"on_each_member's_sign": {"agree": 3, "disagree": 0}, "on_each_pair's_order": {"agree": 2, "disagree": 1}, "mean_difference": 0.273, "mean_absolute_difference_as_percent_of_the_mean_size": 25.5, "mean_absolute_difference_in_changes_between_members_as_percent_of_their_mean_size": 47.4}}}, {"quantity": "the solution energy in the top layer, against the dopants' and the host's own compounds, in eV for each atom of the first-named dopant", "methods_and_checks": ["Single points, in VASP unless another code is named, on r²SCAN+rVV10 structures that the learned potential PET-MAD searched, at 0 K with static nuclei. One-shot HSE06 is HSE06's energy and levels on r²SCAN+rVV10's orbitals, without self-consistency. Each member is in the lowest form that was found to keep its phase and its dopants' depth, and their sites in those needn't be alike. r²SCAN+rVV10's segregation energies, against 4 estimated from annealed surfaces (Y in ZrO2 and Al2O3, Ca in MgO and Mg in Al2O3): 143% off on average (our mark is 50%), and 3 are too large in size; 4 of 4 have the right sign. This missed our marks. Their trends across dopants, and the solution energies, are unchecked. A search with twice the effort, from another seed, found a lower form, by over 0.05 eV a cell, in 3 of 35 of the dopants' depths that keep their phase. The largest gain was 1.05 eV a cell, or 70% of their mean solution energy."], "members": [{"member": "HfO2", "note": "Its record lists doubts.", "r²SCAN+rVV10": -0.083, "r²SCAN": -0.015, "PBEsol": -0.164, "LDA": -0.315, "one-shot HSE06": 0.016}, {"member": "ZrO2", "note": "Its record lists doubts.", "r²SCAN+rVV10": 0.088, "r²SCAN": 0.093, "PBEsol": 0.104, "LDA": 0.054, "one-shot HSE06": 0.094}, {"member": "Hf0.5Zr0.5O2", "note": "Its record lists doubts.", "r²SCAN+rVV10": -0.077, "r²SCAN": -0.009, "PBEsol": -0.166, "LDA": -0.322, "one-shot HSE06": 0.012}], "agreement": {"margin": 0.03, "all methods": {"on_each_member's_sign": {"agree": 1, "disagree": 0, "too_close_to_tell": 2}, "on_each_pair's_order": {"agree": 2, "disagree": 0, "too_close_to_tell": 1}}, "r²SCAN against r²SCAN+rVV10": {"on_each_member's_sign": {"agree": 1, "disagree": 0, "too_close_to_tell": 2}, "on_each_pair's_order": {"agree": 2, "disagree": 0, "too_close_to_tell": 1}, "mean_difference": 0.047, "mean_absolute_difference_as_percent_of_the_mean_size": 56.9, "mean_absolute_difference_in_changes_between_members_as_percent_of_their_mean_size": 36.8}, "PBEsol against r²SCAN+rVV10": {"on_each_member's_sign": {"agree": 3, "disagree": 0}, "on_each_pair's_order": {"agree": 2, "disagree": 0, "too_close_to_tell": 1}, "mean_difference": -0.0513, "mean_absolute_difference_as_percent_of_the_mean_size": 75.0, "mean_absolute_difference_in_changes_between_members_as_percent_of_their_mean_size": 61.4}, "LDA against r²SCAN+rVV10": {"on_each_member's_sign": {"agree": 3, "disagree": 0}, "on_each_pair's_order": {"agree": 2, "disagree": 0, "too_close_to_tell": 1}, "mean_difference": -0.17, "mean_absolute_difference_as_percent_of_the_mean_size": 206.0, "mean_absolute_difference_in_changes_between_members_as_percent_of_their_mean_size": 123.4}, "one-shot HSE06 against r²SCAN+rVV10": {"on_each_member's_sign": {"agree": 1, "disagree": 0, "too_close_to_tell": 2}, "on_each_pair's_order": {"agree": 2, "disagree": 0, "too_close_to_tell": 1}, "mean_difference": 0.0647, "mean_absolute_difference_as_percent_of_the_mean_size": 78.2, "mean_absolute_difference_in_changes_between_members_as_percent_of_their_mean_size": 54.4}}}, {"quantity": "the segregation energy from the middle to the top layer, in eV for each atom of the first-named dopant", "methods_and_checks": ["Single points, in VASP unless another code is named, on r²SCAN+rVV10 structures that the learned potential PET-MAD searched, at 0 K with static nuclei. One-shot HSE06 is HSE06's energy and levels on r²SCAN+rVV10's orbitals, without self-consistency. Each member is in the lowest form that was found to keep its phase and its dopants' depth, and their sites in those needn't be alike. r²SCAN+rVV10's segregation energies, against 4 estimated from annealed surfaces (Y in ZrO2 and Al2O3, Ca in MgO and Mg in Al2O3): 143% off on average (our mark is 50%), and 3 are too large in size; 4 of 4 have the right sign. This missed our marks. Their trends across dopants, and the solution energies, are unchecked. A search with twice the effort, from another seed, found a lower form, by over 0.05 eV a cell, in 3 of 35 of the dopants' depths that keep their phase. The largest gain was 1.05 eV a cell, or 70% of their mean solution energy."], "members": [{"member": "ZrO2", "note": "Its record lists doubts.", "r²SCAN+rVV10": -1.428, "r²SCAN": -1.373, "PBEsol": -1.253, "LDA": -1.397, "one-shot HSE06": -1.37}, {"member": "Hf0.5Zr0.5O2", "note": "Its record lists doubts.", "r²SCAN+rVV10": -1.49, "r²SCAN": -1.383, "PBEsol": -1.475, "LDA": -1.745, "one-shot HSE06": -1.391}], "agreement": {"margin": 0.03, "all methods": {"on_each_member's_sign": {"agree": 2, "disagree": 0}, "on_each_pair's_order": {"agree": 0, "disagree": 0, "too_close_to_tell": 1}}, "r²SCAN against r²SCAN+rVV10": {"on_each_member's_sign": {"agree": 2, "disagree": 0}, "on_each_pair's_order": {"agree": 0, "disagree": 0, "too_close_to_tell": 1}, "mean_difference": 0.081, "mean_absolute_difference_as_percent_of_the_mean_size": 5.6, "mean_absolute_difference_in_changes_between_members_as_percent_of_their_mean_size": 83.9}, "PBEsol against r²SCAN+rVV10": {"on_each_member's_sign": {"agree": 2, "disagree": 0}, "on_each_pair's_order": {"agree": 1, "disagree": 0}, "mean_difference": 0.095, "mean_absolute_difference_as_percent_of_the_mean_size": 6.5, "mean_absolute_difference_in_changes_between_members_as_percent_of_their_mean_size": 258.1}, "LDA against r²SCAN+rVV10": {"on_each_member's_sign": {"agree": 2, "disagree": 0}, "on_each_pair's_order": {"agree": 1, "disagree": 0}, "mean_difference": -0.112, "mean_absolute_difference_as_percent_of_the_mean_size": 9.8, "mean_absolute_difference_in_changes_between_members_as_percent_of_their_mean_size": 461.3}, "one-shot HSE06 against r²SCAN+rVV10": {"on_each_member's_sign": {"agree": 2, "disagree": 0}, "on_each_pair's_order": {"agree": 0, "disagree": 0, "too_close_to_tell": 1}, "mean_difference": 0.0785, "mean_absolute_difference_as_percent_of_the_mean_size": 5.4, "mean_absolute_difference_in_changes_between_members_as_percent_of_their_mean_size": 66.1}}}, {"quantity": "the segregation energy from the middle to the second layer, in eV for each atom of the first-named dopant", "methods_and_checks": ["Single points, in VASP unless another code is named, on r²SCAN+rVV10 structures that the learned potential PET-MAD searched, at 0 K with static nuclei. One-shot HSE06 is HSE06's energy and levels on r²SCAN+rVV10's orbitals, without self-consistency. Each member is in the lowest form that was found to keep its phase and its dopants' depth, and their sites in those needn't be alike. r²SCAN+rVV10's segregation energies, against 4 estimated from annealed surfaces (Y in ZrO2 and Al2O3, Ca in MgO and Mg in Al2O3): 143% off on average (our mark is 50%), and 3 are too large in size; 4 of 4 have the right sign. This missed our marks. Their trends across dopants, and the solution energies, are unchecked. A search with twice the effort, from another seed, found a lower form, by over 0.05 eV a cell, in 3 of 35 of the dopants' depths that keep their phase. The largest gain was 1.05 eV a cell, or 70% of their mean solution energy."], "members": [{"member": "ZrO2", "note": "Its record lists doubts.", "r²SCAN+rVV10": -0.516, "r²SCAN": -0.544, "PBEsol": -0.486, "LDA": -0.469, "one-shot HSE06": -0.633}, {"member": "Hf0.5Zr0.5O2", "note": "Its record lists doubts.", "r²SCAN+rVV10": -0.45, "r²SCAN": -0.485, "PBEsol": -0.59, "LDA": -0.64, "one-shot HSE06": -0.691}], "agreement": {"margin": 0.03, "all methods": {"on_each_member's_sign": {"agree": 2, "disagree": 0}, "on_each_pair's_order": {"agree": 0, "disagree": 1}}, "r²SCAN against r²SCAN+rVV10": {"on_each_member's_sign": {"agree": 2, "disagree": 0}, "on_each_pair's_order": {"agree": 1, "disagree": 0}, "mean_difference": -0.0315, "mean_absolute_difference_as_percent_of_the_mean_size": 6.5, "mean_absolute_difference_in_changes_between_members_as_percent_of_their_mean_size": 10.6}, "PBEsol against r²SCAN+rVV10": {"on_each_member's_sign": {"agree": 2, "disagree": 0}, "on_each_pair's_order": {"agree": 0, "disagree": 1}, "mean_difference": -0.055, "mean_absolute_difference_as_percent_of_the_mean_size": 17.6, "mean_absolute_difference_in_changes_between_members_as_percent_of_their_mean_size": 257.6}, "LDA against r²SCAN+rVV10": {"on_each_member's_sign": {"agree": 2, "disagree": 0}, "on_each_pair's_order": {"agree": 0, "disagree": 1}, "mean_difference": -0.0715, "mean_absolute_difference_as_percent_of_the_mean_size": 24.5, "mean_absolute_difference_in_changes_between_members_as_percent_of_their_mean_size": 359.1}, "one-shot HSE06 against r²SCAN+rVV10": {"on_each_member's_sign": {"agree": 2, "disagree": 0}, "on_each_pair's_order": {"agree": 0, "disagree": 1}, "mean_difference": -0.179, "mean_absolute_difference_as_percent_of_the_mean_size": 37.1, "mean_absolute_difference_in_changes_between_members_as_percent_of_their_mean_size": 187.9}}}, {"quantity": "the solution energy in the middle, against the dopants' and the host's own compounds, in eV for each atom of the first-named dopant", "methods_and_checks": ["Single points, in VASP unless another code is named, on r²SCAN+rVV10 structures that the learned potential PET-MAD searched, at 0 K with static nuclei. One-shot HSE06 is HSE06's energy and levels on r²SCAN+rVV10's orbitals, without self-consistency. Each member is in the lowest form that was found to keep its phase and its dopants' depth, and their sites in those needn't be alike. r²SCAN+rVV10's segregation energies, against 4 estimated from annealed surfaces (Y in ZrO2 and Al2O3, Ca in MgO and Mg in Al2O3): 143% off on average (our mark is 50%), and 3 are too large in size; 4 of 4 have the right sign. This missed our marks. Their trends across dopants, and the solution energies, are unchecked. A search with twice the effort, from another seed, found a lower form, by over 0.05 eV a cell, in 3 of 35 of the dopants' depths that keep their phase. The largest gain was 1.05 eV a cell, or 70% of their mean solution energy."], "members": [{"member": "ZrO2", "note": "Its record lists doubts.", "r²SCAN+rVV10": 1.516, "r²SCAN": 1.466, "PBEsol": 1.357, "LDA": 1.451, "one-shot HSE06": 1.464}, {"member": "Hf0.5Zr0.5O2", "note": "Its record lists doubts.", "r²SCAN+rVV10": 1.413, "r²SCAN": 1.374, "PBEsol": 1.309, "LDA": 1.423, "one-shot HSE06": 1.402}], "agreement": {"margin": 0.03, "all methods": {"on_each_member's_sign": {"agree": 2, "disagree": 0}, "on_each_pair's_order": {"agree": 0, "disagree": 0, "too_close_to_tell": 1}}, "r²SCAN against r²SCAN+rVV10": {"on_each_member's_sign": {"agree": 2, "disagree": 0}, "on_each_pair's_order": {"agree": 1, "disagree": 0}, "mean_difference": -0.0445, "mean_absolute_difference_as_percent_of_the_mean_size": 3.0, "mean_absolute_difference_in_changes_between_members_as_percent_of_their_mean_size": 10.7}, "PBEsol against r²SCAN+rVV10": {"on_each_member's_sign": {"agree": 2, "disagree": 0}, "on_each_pair's_order": {"agree": 1, "disagree": 0}, "mean_difference": -0.132, "mean_absolute_difference_as_percent_of_the_mean_size": 9.0, "mean_absolute_difference_in_changes_between_members_as_percent_of_their_mean_size": 53.4}, "LDA against r²SCAN+rVV10": {"on_each_member's_sign": {"agree": 2, "disagree": 0}, "on_each_pair's_order": {"agree": 0, "disagree": 0, "too_close_to_tell": 1}, "mean_difference": -0.0275, "mean_absolute_difference_as_percent_of_the_mean_size": 2.6, "mean_absolute_difference_in_changes_between_members_as_percent_of_their_mean_size": 72.8}, "one-shot HSE06 against r²SCAN+rVV10": {"on_each_member's_sign": {"agree": 2, "disagree": 0}, "on_each_pair's_order": {"agree": 1, "disagree": 0}, "mean_difference": -0.0315, "mean_absolute_difference_as_percent_of_the_mean_size": 2.2, "mean_absolute_difference_in_changes_between_members_as_percent_of_their_mean_size": 39.8}}}]}